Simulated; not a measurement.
{"formula": "CaIrInSn", "space_group": "C2/m", "property": "plasma frequency and Fermi velocity", "method": {"name": "r²SCAN", "program": "The DFT code and BoltzTraP2 26.3.1", "known_error": "In our tests on 28 metals, its plasma frequencies missed the measured ones by 13% in the median and were mostly too high, most of all in the magnets Fe and FeSn, at 1.7 and 2.6 times the measured."}, "notes": ["BoltzTraP2 interpolated the bands from 845 irreducible k-points. The sums over the Fermi surface are at 300 K, without spin–orbit coupling. The plasma frequency is Drude's, unscreened. All electrons are taken to have one mean free path λ, which isn't calculated. Correlations that make electrons heavier are left out."], "structure": {"cell": {"a": 10.689, "b": 4.369, "c": 7.664, "beta": 90.6}, "sites": [["Ca", "4i", 0.0669, 0, 0.2513], ["Ir", "4i", 0.2132, 0, 0.7388], ["In", "4i", 0.3514, 0, 0.0459], ["Sn", "4i", 0.3545, 0, 0.4464]], "relaxed_in": "r²SCAN", "starting_structure": "a calculated one from the Open Quantum Materials Database"}, "values": {"plasma_frequency_eV": 4.41, "rms_fermi_velocity_1e5_m_per_s": 6.39, "resistivity_times_mean_free_path_1e-16_ohm_m2": 16.8, "lowest_plasma_frequency_eV": 3.31, "highest_plasma_frequency_eV": 5.17, "resistivity_times_mean_free_path_along_best_axis_1e-16_ohm_m2": 12.4, "resistivity_times_mean_free_path_along_worst_axis_1e-16_ohm_m2": 27.0}, "ground_state": {"method": "r²SCAN", "program": "dft", "energy_above_hull_meV_per_atom": 0, "magnetic_order": "none"}, "notes_on_the_results": {"notes": ["The plasma frequency is 5.17 eV along b, 4.54 along c and 3.31 along a, with a root mean square of 4.41. On their own k-mesh, these sums have 0.41 states per eV and atom at the Fermi level.", "The resistivity times λ is 12.4 × 10⁻¹⁶ Ω m² along b, 16.3 along c and 27.0 normal to the bc plane, with a harmonic mean of 16.8."]}, "run_times": {"this_property": ["r²SCAN single point with band energies, 5 runs (8 atoms, 240 k-points): from 7 s (bands at 353 k-points) to 33 s (bands at 845 k-points) on 16 vCPUs, summing to 78 s.", "BoltzTraP2, band interpolation and Boltzmann transport, 3 runs (8 atoms, 5 bands): from 5 s (124 irreducible k-points) to 6 s (845 irreducible k-points) on 4 vCPUs (Intel Xeon), summing to 16 s.", "Together these used 22 vCPU-minutes."]}}